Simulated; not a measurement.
{"material": "amorphous SiO₂/largely crystalline HfO₂ with an oxide layer of 75% Ti and 25% Tc", "family": "dipole layers between amorphous silica and largely crystalline hafnia", "design": {"dopant": "Tc", "codopant": "Ti", "share": 75}, "added_cations_1e14_per_cm2": {"Tc": 1.81, "Ti": 5.44}, "method": "Learned potentials made this structure. NEP89 quenched the two films, and PET-MAD relaxed them, and then, with every mass set to 25 u, melted the middle of the stack at 5000 K, held it at 3200 K for 4.5 ps, cooled it to 1400 K in 9 ps and then to 100 K, and relaxed it. r²SCAN at 500 eV (PAW, Γ point, dipole correction) then relaxed it for up to 12 steps, towards 0.12 eV/Å. Atoms tagged 0 stayed where the potentials put them, and those tagged 2 moved as one body. The undoped stacks' and crystalline oxides' values were calculated beforehand in the DFT code, with the same PAW files. A threshold shift is the vacuum step of a blank, which is the same stack with a layer of HfO₂, less this stack's. In trials with Tc alone, no chain of bonds joined the silica to the hafnia in 8 of 11 cells. The shift of such a cell is that of two separate faces with the oxide between them, and not of a bonded gate stack.", "check_against_measurements": "This method missed its check: for six elements, differences between mean shifts were 0.32 V off, where 0.25 was allowed and predicting no change gives 0.44. That supports a large change's direction, and not its size. The other quantities are unchecked. No measured shift was compared for Tc. Measured with Ti alone, in other stacks: about +0.25 V for 1 nm of its oxide (Maeng et al., Applied Physics Letters 96, 082905, 2010).", "limits": "There is no silicon channel, gate metal or fixed charge, and the layer was put at the interface by hand. The potentials have no explicit long-range electrostatics. PET-MAD's energies favour large dipoles more than r²SCAN's do, so it probably exaggerates differences between layers. The slab's free faces can set its gap. The melt's height is fixed by an assumed volume for each oxide, which the added thickness mostly repeats.", "note": "This is one small glass. Its step scatters from glass to glass by 0.6 to 1.2 V, depending on the layer, so only the mean of many is a prediction. A state's shares are as the DFT code divides it among the atoms, and another division would give other shares.", "zero_of_the_shifts": "The blank only adds HfO₂ to HfO₂, which should shift nothing, yet its vacuum step lies 0.26 ± 0.05 V from that of the stack with no layer, for an unknown cause. So the zero of these shifts is unsure by about that much, and those from the blank were mostly more negative than the measured ones.", "threshold_shift_of_all_cells_V": {"mean": -0.349, "standard_error": 0.079, "cells": 114, "mean_from_the_stack_with_no_layer": -0.101}, "r2SCAN": {"vacuum_step_hafnia_less_silica_eV": -1.179, "slab_gap_eV": 1.824, "highest_filled_state_shares": {"Si": 0.0, "O": 0.95, "Hf": 0.05, "Ti": 0.0, "Tc": 0.0}, "lowest_empty_state_shares": {"Si": 0.0, "O": 0.45, "Hf": 0.01, "Ti": 0.06, "Tc": 0.48}, "threshold_shift_V": -0.734, "largest_force_left_eV_per_angstrom": 0.089, "dopants": {"Tc": {"effective_coordination_number": 3.84, "oxygen_bond_angstrom": 1.726, "share_of_its_oxygens_on_Si": 0.11, "share_of_its_oxygens_on_Hf": 0.33}, "Ti": {"effective_coordination_number": 4.25, "oxygen_bond_angstrom": 1.855, "share_of_its_oxygens_on_Si": 0.3, "share_of_its_oxygens_on_Hf": 0.61}}, "Si_O_Si_bridges": 44, "oxygens_on_one_Si": 8, "O_O_bonds": 0}, "structure_from_the_learned_potentials": {"cell_angstrom": [10.5, 10.5, 30.0], "elements": "Si Si O O O O Si Si O Si Si Si O O Si O O O O O Si Si Si O Si Si O O Si Si O Si O O O O O Si Si O O O O O O O O O O O Si O Si O O O Si O O O Si O O O O O O O O Si Si O O O O O O O O Hf Hf O Hf Hf O O Hf O O Hf Hf O O O Hf O O O O O O O Hf O O Hf Hf Hf Hf O O Hf Hf O O O Hf Hf O O O O O O Hf O O Hf Hf O O O O Hf O O Hf O O O Hf O Hf O O O O O O O O Ti O O Ti Ti O Ti O Tc O O Ti O O Ti O Tc O O O", "tags": "010100010111011111010101011000001110111100011011101101011010000110011010122222112222222112211212121211111112222112212221112122121212211111221111111111111111111111111111111", "positions_angstrom": [[0.085, 1.847, 6.385], [1.141, 8.307, 9.471], [5.733, 1.923, 9.048], [1.594, 3.501, 11.458], [9.48, 2.924, 5.754], [9.494, 8.159, 6.325], [8.336, 3.964, 6.381], [2.996, 9.785, 13.775], [6.788, 7.422, 6.095], [3.086, 2.909, 11.318], [6.826, 2.038, 10.236], [1.653, 0.313, 11.4], [6.843, 3.628, 5.806], [1.906, 5.58, 13.229], [5.06, 7.083, 11.106], [0.146, 7.288, 14.932], [5.82, 5.669, 11.122], [9.822, 9.873, 14.753], [8.656, 5.58, 6.276], [8.146, 8.53, 10.824], [0.212, 9.227, 6.676], [0.144, 2.838, 11.385], [4.4, 2.756, 8.652], [9.8, 3.152, 12.699], [8.275, 7.118, 6.757], [8.756, 7.296, 9.899], [0.318, 1.216, 11.174], [4.267, 8.167, 5.314], [3.259, 9.254, 6.064], [3.869, 7.798, 8.432], [1.657, 8.867, 5.952], [5.261, 3.991, 6.067], [5.932, 7.988, 12.122], [8.348, 5.916, 10.62], [3.55, 6.907, 11.622], [4.216, 2.88, 5.442], [4.364, 10.198, 12.968], [5.764, 0.543, 12.931], [7.263, 4.979, 11.385], [3.737, 3.44, 9.935], [1.594, 2.156, 5.836], [10.28, 0.24, 6.189], [2.362, 7.375, 8.86], [4.894, 7.855, 9.691], [1.751, 10.433, 12.975], [8.092, 7.309, 8.377], [8.272, 1.617, 9.567], [1.648, 9.403, 10.57], [9.962, 3.528, 10.087], [3.715, 9.208, 7.634], [8.833, 3.874, 13.778], [7.091, 10.067, 12.983], [5.203, 6.975, 5.993], [7.763, 4.797, 12.925], [8.313, 3.641, 7.961], [5.564, 1.432, 14.311], [7.38, 8.654, 12.258], [0.012, 2.103, 7.986], [10.386, 7.391, 9.96], [4.516, 6.73, 7.432], [3.172, 1.799, 6.113], [5.078, 5.465, 5.367], [3.427, 1.845, 7.724], [2.929, 1.28, 11.077], [3.852, 3.446, 12.618], [3.462, 0.288, 5.556], [4.916, 3.97, 7.679], [8.322, 8.101, 16.27], [6.11, 1.306, 11.528], [9.313, 2.744, 8.855], [3.012, 6.723, 13.126], [0.502, 9.185, 8.294], [8.89, 7.754, 19.187], [4.421, 4.276, 22.874], [1.944, 2.52, 24.631], [4.753, 6.026, 24.685], [10.003, 2.518, 24.686], [1.945, 6.023, 24.632], [10.444, 6.486, 17.37], [7.198, 7.837, 20.503], [3.31, 9.522, 23.158], [7.193, 9.524, 24.63], [5.898, 7.772, 24.26], [0.647, 4.268, 24.261], [4.421, 0.774, 22.874], [1.893, 7.773, 22.673], [0.646, 7.769, 24.26], [3.041, 9.619, 21.119], [3.452, 2.008, 17.106], [0.649, 0.769, 24.261], [8.561, 9.521, 23.158], [2.862, 2.406, 21.036], [5.908, 9.485, 20.649], [9.673, 0.77, 22.873], [2.084, 4.243, 20.46], [7.144, 7.769, 22.673], [3.128, 7.929, 19.022], [1.944, 9.521, 24.631], [0.556, 9.284, 20.433], [7.195, 6.024, 24.633], [5.572, 4.319, 19.211], [0.799, 5.976, 20.244], [7.134, 4.384, 20.488], [8.352, 4.472, 18.951], [7.84, 10.081, 18.676], [1.915, 7.777, 20.58], [1.393, 0.844, 20.571], [3.31, 6.025, 23.159], [5.896, 0.772, 24.261], [4.752, 9.522, 24.685], [7.191, 2.521, 24.63], [6.469, 9.121, 17.287], [2.537, 9.459, 17.354], [10.004, 6.019, 24.683], [1.893, 4.272, 22.675], [7.159, 0.064, 16.066], [8.56, 2.519, 23.159], [8.561, 6.02, 23.158], [4.75, 2.525, 24.686], [5.935, 6.208, 20.802], [8.058, 2.538, 20.999], [8.344, 7.866, 13.36], [9.671, 4.268, 22.874], [2.826, 7.79, 16.415], [3.311, 2.524, 23.158], [7.143, 0.771, 22.674], [0.685, 2.854, 19.809], [5.896, 4.273, 24.262], [9.658, 5.899, 19.088], [7.141, 4.273, 22.675], [3.222, 6.064, 21.003], [1.893, 0.774, 22.674], [9.672, 7.771, 22.871], [4.544, 3.699, 17.499], [8.454, 9.511, 21.094], [3.108, 4.557, 18.841], [7.375, 0.681, 20.466], [4.741, 5.751, 17.197], [4.422, 7.774, 22.872], [10.003, 9.519, 24.685], [4.413, 10.476, 19.78], [8.435, 6.013, 21.01], [4.608, 6.226, 19.296], [5.555, 8.06, 15.839], [0.512, 9.317, 17.741], [0.716, 1.456, 17.073], [7.1, 3.543, 10.722], [6.159, 2.639, 16.964], [9.676, 4.736, 14.857], [10.03, 0.862, 19.491], [6.134, 7.607, 18.709], [9.732, 9.453, 19.036], [0.141, 4.021, 17.63], [2.465, 0.359, 19.001], [2.942, 4.217, 14.139], [3.649, 1.849, 15.368], [4.317, 3.649, 15.367], [4.246, 6.864, 15.839], [8.104, 2.693, 14.597], [9.284, 8.303, 14.861], [2.119, 5.064, 15.79], [4.655, 9.888, 17.854], [6.958, 1.77, 15.662], [4.167, 6.072, 14.121], [2.752, 8.196, 13.738], [0.416, 5.329, 16.092], [3.029, 10.352, 15.331], [10.261, 2.331, 18.119], [8.68, 2.09, 17.586], [2.228, 2.546, 14.541], [5.636, 1.473, 19.891]]}, "structure_after_r2SCAN": {"cell_angstrom": [10.5, 10.5, 30.0], "elements": "Si Si O O O O Si Si O Si Si Si O O Si O O O O O Si Si Si O Si Si O O Si Si O Si O O O O O Si Si O O O O O O O O O O O Si O Si O O O Si O O O Si O O O O O O O O Si Si O O O O O O O O Hf Hf O Hf Hf O O Hf O O Hf Hf O O O Hf O O O O O O O Hf O O Hf Hf Hf Hf O O Hf Hf O O O Hf Hf O O O O O O Hf O O Hf Hf O O O O Hf O O Hf O O O Hf O Hf O O O O O O O O Ti O O Ti Ti O Ti O Tc O O Ti O O Ti O Tc O O O", "tags": "010100010111011111010101011000001110111100011011101101011010000110011010122222112222222112211212121211111112222112212221112122121212211111221111111111111111111111111111111", "positions_angstrom": [[0.085, 1.847, 6.385], [1.138, 8.289, 9.458], [5.733, 1.923, 9.048], [1.626, 3.421, 11.522], [9.48, 2.924, 5.754], [9.494, 8.159, 6.325], [8.336, 3.964, 6.381], [3.094, 9.688, 13.714], [6.788, 7.422, 6.095], [3.109, 2.841, 11.293], [6.853, 2.001, 10.209], [1.674, 0.265, 11.403], [6.843, 3.628, 5.806], [2.048, 5.466, 13.231], [5.11, 7.038, 11.05], [0.35, 7.171, 14.768], [5.839, 5.609, 10.983], [10.048, 9.758, 14.702], [8.656, 5.58, 6.276], [8.202, 8.499, 10.791], [0.212, 9.227, 6.676], [0.167, 2.792, 11.379], [4.4, 2.756, 8.652], [9.781, 3.139, 12.649], [8.275, 7.118, 6.757], [8.782, 7.256, 9.87], [0.332, 1.165, 11.208], [4.267, 8.167, 5.314], [3.259, 9.254, 6.064], [3.869, 7.798, 8.432], [1.657, 8.867, 5.952], [5.261, 3.991, 6.067], [6.032, 7.855, 12.108], [8.376, 5.877, 10.593], [3.614, 6.84, 11.59], [4.216, 2.88, 5.442], [4.444, 10.077, 12.866], [5.834, 0.429, 12.858], [7.276, 4.946, 11.337], [3.696, 3.429, 9.911], [1.594, 2.156, 5.836], [10.28, 0.24, 6.189], [2.362, 7.375, 8.86], [4.908, 7.881, 9.682], [1.837, 10.378, 12.972], [8.092, 7.309, 8.377], [8.292, 1.59, 9.535], [1.634, 9.356, 10.585], [10.01, 3.496, 10.078], [3.715, 9.208, 7.634], [8.836, 3.884, 13.719], [7.168, 9.979, 12.933], [5.203, 6.975, 5.993], [7.743, 4.804, 12.896], [8.313, 3.641, 7.961], [5.663, 1.265, 14.266], [7.461, 8.564, 12.23], [0.012, 2.103, 7.986], [10.407, 7.335, 9.921], [4.516, 6.73, 7.432], [3.172, 1.799, 6.113], [5.078, 5.465, 5.367], [3.427, 1.845, 7.724], [2.947, 1.219, 11.038], [3.968, 3.341, 12.548], [3.462, 0.288, 5.556], [4.916, 3.97, 7.679], [8.643, 7.925, 16.226], [6.168, 1.229, 11.488], [9.313, 2.744, 8.855], [3.119, 6.637, 13.103], [0.502, 9.185, 8.294], [9.254, 7.573, 19.07], [4.824, 4.099, 22.734], [2.347, 2.344, 24.491], [5.156, 5.849, 24.545], [10.406, 2.342, 24.546], [2.348, 5.846, 24.492], [10.728, 6.328, 17.239], [7.565, 7.668, 20.372], [3.714, 9.346, 23.018], [7.596, 9.347, 24.49], [6.301, 7.595, 24.12], [1.05, 4.091, 24.121], [4.824, 0.597, 22.734], [2.296, 7.596, 22.533], [1.049, 7.592, 24.12], [3.448, 9.423, 20.978], [3.656, 1.928, 17.059], [1.052, 0.592, 24.121], [8.964, 9.345, 23.018], [3.262, 2.224, 20.884], [6.299, 9.333, 20.495], [10.076, 0.593, 22.733], [2.46, 4.07, 20.34], [7.546, 7.592, 22.533], [3.473, 7.744, 18.875], [2.347, 9.344, 24.491], [0.941, 9.122, 20.331], [7.598, 5.847, 24.493], [5.926, 4.159, 19.082], [1.174, 5.798, 20.1], [7.492, 4.197, 20.355], [8.7, 4.29, 18.818], [8.226, 9.911, 18.534], [2.285, 7.61, 20.451], [1.766, 0.69, 20.439], [3.713, 5.848, 23.019], [6.299, 0.595, 24.121], [5.156, 9.345, 24.545], [7.594, 2.344, 24.49], [6.815, 8.992, 17.179], [2.887, 9.256, 17.269], [10.407, 5.843, 24.543], [2.296, 4.095, 22.535], [7.488, -0.114, 15.901], [8.963, 2.342, 23.019], [8.964, 5.843, 23.018], [5.154, 2.348, 24.546], [6.316, 6.036, 20.68], [8.463, 2.37, 20.866], [8.476, 7.8, 13.313], [10.074, 4.091, 22.734], [3.242, 7.622, 16.271], [3.714, 2.347, 23.018], [7.546, 0.594, 22.534], [1.082, 2.685, 19.657], [6.299, 4.096, 24.122], [10.008, 5.712, 18.99], [7.544, 4.096, 22.535], [3.603, 5.898, 20.869], [2.296, 0.597, 22.533], [10.075, 7.594, 22.731], [4.844, 3.558, 17.392], [8.849, 9.336, 20.94], [3.466, 4.419, 18.722], [7.768, 0.526, 20.329], [5.108, 5.595, 17.072], [4.825, 7.597, 22.732], [10.406, 9.342, 24.545], [4.793, 10.35, 19.675], [8.822, 5.826, 20.867], [4.983, 6.062, 19.179], [5.98, 7.924, 15.688], [0.878, 9.105, 17.664], [0.99, 1.257, 16.933], [7.151, 3.488, 10.723], [6.365, 2.34, 16.915], [9.708, 4.734, 14.778], [10.391, 0.698, 19.373], [6.494, 7.452, 18.584], [10.088, 9.264, 18.95], [0.405, 3.826, 17.475], [2.829, 0.18, 18.882], [3.137, 4.108, 14.098], [3.826, 1.725, 15.324], [4.554, 3.516, 15.274], [4.674, 6.73, 15.718], [8.126, 2.695, 14.536], [9.5, 8.192, 14.769], [2.292, 4.862, 15.727], [5.012, 9.748, 17.74], [7.125, 1.58, 15.541], [4.334, 5.977, 14.02], [2.811, 8.111, 13.674], [0.592, 5.19, 15.941], [3.217, 10.22, 15.275], [10.569, 2.151, 17.993], [8.98, 1.887, 17.505], [2.418, 2.423, 14.494], [6.038, 1.333, 19.785]]}, "run_times": ["melt and quench of 2 cells with the learned potential PET-MAD, 64 runs (171 atoms): 2,274 to 5,690 s each on 4 vCPUs (AMD EPYC, Intel Xeon).", "r²SCAN relaxation, 128 runs (171 atoms): 137 to 883 s each on 16 vCPUs (AMD EPYC, Intel Xeon).", "HSE06 single point, 3 runs (171 atoms): 1,009 to 1,162 s each on 16 vCPUs (AMD EPYC)."]}